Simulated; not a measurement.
{"property": "charge levels of a point defect", "host": "4H-SiC", "formula": "SiC", "space_group": "P6_3mc", "defect": "B on a site of C", "symbol": "B_C", "method": "The defects' values and the gaps are calculated by DFT, and not measured. The main ones are the hybrid HSE06's, with r²SCAN's beside them where those were obtained. The program is the DFT code, a plane-wave PAW code, at 420 eV, with one mean-value k-point in each supercell. In every functional the cell is held at r²SCAN's lattice, and the host's sites and the distances between them are r²SCAN's. At each charge r²SCAN relaxed many starts in the small cell (sites, bonds made or broken, spins and random moves), and the best of those in the main cell. HSE06 then relaxed the best few at the charges that might be stable, with further starts where a carrier might settle on one atom. In the main cell the lowest states' energies add r²SCAN's change from that k-point to a 2×2×2 mesh. Charged cells have Kumagai and Oba's correction (Phys. Rev. B 89, 195205), by our own code, with the static permittivity. Band edges are the perfect crystal's in the same functional, a hybrid's from a coarse mesh plus r²SCAN's change to a fine one, and they aren't shifted to the measured gap. As a check of the size, r²SCAN's lowest structures were relaxed again in the large cell. There is no spin–orbit coupling, dispersion term or vibrational energy. Each run's spin is collinear and fixed. Open shells with no net spin were tried only on dangling bonds in a covalent crystal, or where some moments had turned over by themselves. Holes on separate anions were mostly tried only with parallel spins, so their net spin is undecided.", "known_error": "Against 60 measured levels of pairs, most of them in Si and none a deep one in an oxide, this method's HSE06 missed by 0.09 eV on average and by at most 0.42, so close levels or spins may be in the wrong order, and 14 of the 60 came out metastable or at or beyond a band's edge. Against 18 measured binding energies HSE06 missed by 0.21 eV on average and by at most 0.74, nearly always binding too strongly. Other functionals' values weren't checked against measurements. Levels in wide-gap oxides and nitrides are probably less sure, since they move with the share of exact exchange. The large cell moved about 95% of r²SCAN's levels and bindings by 0.09 eV or less, though it tends to move a layered host's further. Searching 61 defects again, with three times the random moves, found a lower state in HSE06 for 5 of them, by 0.2 to 0.5 eV, and at 7 of 183 stable charges.", "definitions": "Each charge has the lowest sites, shape and spin that were found for it, so a level may join states on unlike sites. Levels are thermodynamic. Stable charges, structures and unlabelled values are HSE06's. A level at or just beyond an edge is of a localised state, and may lie inside the real gap, above all where HSE06's is too narrow. Another functional's values are for the same charges, from its own valence band, and may lie outside its own gap. They're left out where no such state was obtained in it, or its lowest isn't counted. A state isn't counted if a carrier has over 30% of its weight spread on the far half of the atoms, so shallow, hydrogen-like levels are missing, and such a donor or acceptor shows as charged across the gap. Nor is one in which the host breaks down at an extreme charge, by joining its anions with more holes than the parts bring or by further atoms leaving their sites, though most that have a milder charge's shape do count, as do most pairs with v_O at +2. Such states weren't searched in full. A state's energy is its cell's less the perfect cell's, with its electrons exchanged at the valence band's top and no reservoir for its atoms. Its nearest atoms are in Å from its middle. An atom's moment is the spin in its share of the cell, which can be a neighbour's dangling bond's. A small v is a vacancy.", "notes_with_values_in_HSE06_unless_they_name_another_method": [], "band_gap_eV": {"HSE06": 3.14, "r2SCAN": 2.6}, "stable_charges_in_HSE06": [1, 0, -1], "charge_transition_levels": [{"transition": "(+1/0)", "above_valence_band_eV": {"HSE06": 0.09, "r2SCAN": -0.1, "r2SCAN_in_the_large_cell": -0.04}, "below_conduction_band_in_HSE06_eV": 3.05}, {"transition": "(0/-1)", "above_valence_band_eV": {"HSE06": 0.6, "r2SCAN": 0.34, "r2SCAN_in_the_large_cell": 0.31}, "below_conduction_band_in_HSE06_eV": 2.54}], "states": [{"method": "HSE06", "charge": 3, "stable_for_fermi_levels_eV": null, "net_spin_μB": 0, "structure": "One B lies on a 4-fold site of C, with 4 Si at 1.93 to 2.17 Å.", "energy_eV": {"HSE06": 98.639}, "of_which_Kumagai_Oba_correction_eV": 1.175}, {"method": "HSE06, with r²SCAN's change to the finer mesh in its energy", "charge": 2, "stable_for_fermi_levels_eV": null, "net_spin_μB": 3, "structure": "One B lies on a 4-fold site of C, with 4 Si at 2.02 to 2.06 Å. Its largest moments, in μB, are 0.92 on B, 0.11 on Si and 0.10 on Si.", "energy_eV": {"HSE06": 97.957}, "of_which_Kumagai_Oba_correction_eV": 0.585}, {"method": "HSE06, with r²SCAN's change to the finer mesh in its energy", "charge": 1, "stable_for_fermi_levels_eV": [0.0, 0.09], "net_spin_μB": 2, "structure": "One B lies on a 4-fold site of C, with 4 Si at 1.93 to 2.03 Å. Its largest moments, in μB, are 0.63 on B, 0.11 on Si and 0.10 on Si.", "energy_eV": {"HSE06": 97.548}, "of_which_Kumagai_Oba_correction_eV": 0.142, "nearest_atoms": ["B 0.00 0.00 0.00", "Si -0.01 -0.02 -1.93", "Si 0.00 1.86 0.76", "Si 1.61 -0.94 0.76", "Si -1.63 -0.95 0.75"], "next_state_found": {"method": "HSE06, with r²SCAN's change to the finer mesh in its energy", "higher_by_eV": {"HSE06": 0.12}, "net_spin_μB": 0, "structure": "One B lies on a 4-fold site of C, with 4 Si at 1.93 to 2.18 Å."}}, {"method": "HSE06, with r²SCAN's change to the finer mesh in its energy", "charge": 0, "stable_for_fermi_levels_eV": [0.09, 0.6], "net_spin_μB": 1, "structure": "One B lies on a 4-fold site of C, with 4 Si at 1.92 to 2.00 Å. Its largest moments, in μB, are 0.33 on B and 0.10 on Si.", "energy_eV": {"HSE06": 97.643}, "of_which_Kumagai_Oba_correction_eV": 0, "nearest_atoms": ["B 0.00 0.00 0.00", "Si -1.57 -0.87 0.68", "Si 0.03 0.03 -1.93", "Si 1.64 -0.83 0.70", "Si 0.07 1.87 0.71"], "next_state_found": {"method": "HSE06, with r²SCAN's change to the finer mesh in its energy", "higher_by_eV": {"HSE06": 0.04}, "net_spin_μB": 1, "structure": "One B lies on a 4-fold site of C, with 4 Si at 1.92 to 1.99 Å. Its largest moments, in μB, are 0.34 on B and 0.10 on Si."}}, {"method": "HSE06, with r²SCAN's change to the finer mesh in its energy", "charge": -1, "stable_for_fermi_levels_eV": [0.6, 3.14], "net_spin_μB": 0, "structure": "One B lies on a 4-fold site of C, with 4 Si at 1.91 Å.", "energy_eV": {"HSE06": 98.239}, "of_which_Kumagai_Oba_correction_eV": 0.176, "nearest_atoms": ["B 0.00 0.00 0.00", "Si 1.56 -0.90 0.63", "Si 0.00 1.80 0.63", "Si -1.56 -0.90 0.63", "Si 0.00 0.00 -1.91"], "next_state_found": {"method": "HSE06, with r²SCAN's change to the finer mesh in its energy", "higher_by_eV": {"HSE06": 0.07}, "net_spin_μB": 0, "structure": "One B lies on a 4-fold site of C, with 4 Si at 1.90 to 1.92 Å."}}], "search": {"charges_tried": [-3, -2, -1, 0, 1, 2, 3], "r2SCAN_relaxations_in_the_small_cell": 309, "r2SCAN_relaxations_in_the_main_cell": 17, "HSE06_relaxations": 11}, "host_crystal": {"lattice": "relaxed in r²SCAN", "primitive_cell_Å": ["3.0775 0.0000 0.0000", "-1.5388 2.6652 0.0000", "0.0000 0.0000 10.0765"], "atoms_Å": ["Si 0.0000 0.0000 10.0762", "Si 0.0000 0.0000 5.0380", "Si 0.0000 1.7768 2.5194", "Si 1.5388 0.8884 7.5577", "C 0.0000 0.0000 1.8885", "C 0.0000 0.0000 6.9268", "C 0.0000 1.7768 4.4143", "C 1.5388 0.8884 9.4526"], "static_permittivity_in_r2SCAN_xx_yy_zz": [9.7, 9.7, 10.4], "supercells": {"small": {"atoms": 96, "nearest_image_Å": 10.7}, "main": {"atoms": 160, "nearest_image_Å": 12.3, "matrix": [[0, 4, 0], [2, -1, -1], [-5, -2, 0]], "k_point": [0.188, 0.145, 0.25]}, "large": {"atoms": 320, "nearest_image_Å": 15.9}}}, "run_times": ["search of many r²SCAN relaxations, four at a time, in the small cell, 7 runs (96 atoms): 231 to 782 s each on 16 vCPUs (AMD EPYC).", "r²SCAN relaxation, in the main cell, 18 runs: 28 to 123 s each on 8 vCPUs (AMD EPYC).", "HSE06 band edges, in the primitive cell (8 atoms): 8 s on 32 vCPUs (AMD EPYC).", "r²SCAN band edges, in the primitive cell, 2 runs (8 atoms): 6 to 10 s each on 32 vCPUs (AMD EPYC).", "HSE06 relaxation, in the main cell, 12 runs: 5 to 13 s each on one H100.", "r²SCAN single point, in the main cell on 2×2×2 k-points, 24 runs: 27 to 115 s each on 16 vCPUs (AMD EPYC).", "r²SCAN single point, in the main cell, 11 runs: 18 to 56 s each on 8 vCPUs (AMD EPYC).", "r²SCAN relaxation, in the large cell: 31 s on 32 vCPUs (AMD EPYC).", "r²SCAN relaxation, in the large cell, 4 runs: 4 to 7 s each on one H100."]}